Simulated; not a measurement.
{"formula": "RbMnF3", "space_group": "Pm-3m", "property": "relaxed structure and ground state", "method": {"name": "PBE+D3", "program": "dft", "in_general": "The crystal is relaxed with density functional theory in a plane-wave PAW code, using PBE+D3, with spin. That is PBE, a GGA functional, with the D3(BJ) correction for dispersion forces. DFT starts from a learned potential's guess (PET-MAD or PET-OMat) where that lies near the starting structure, and from the starting structure too where the guess goes far. A few collinear magnetic orders are tried wherever a moment survives, and the relaxation keeps the starting symmetry unless such an order lowers it. All this is at 0 K, for perfectly ordered crystals, without zero-point energy, spin–orbit coupling or a Hubbard U."}, "structure": {"cell": {"a": 4.274}, "sites": [["Rb", "1a", 0, 0, 0], ["Mn", "1b", 0.5, 0.5, 0.5], ["F", "3c", 0, 0.5, 0.5]], "relaxed_in": "PBE+D3", "starting_structure": "a calculated one from the Materials Project", "before_relaxation": {"space_group": "Pm-3m", "cell": {"a": 4.232}, "sites": [["Rb", "1a", 0, 0, 0], ["Mn", "1b", 0.5, 0.5, 0.5], ["F", "3c", 0, 0.5, 0.5]]}}, "values": {"volume_Å3_per_atom": 15.61, "density_g_per_cm3": 4.2, "formation_energy_eV_per_atom": -2.594, "band_gap_eV": 2.83, "least_direct_gap_eV": 2.97, "magnetic_order": "antiferromagnetic", "net_spin_moment_μB_per_formula_unit": 0.0, "largest_atomic_spin_moment_μB": 4.16}, "notes_on_the_results": {"notes": ["Relaxed RbMnF₃: space group Pm-3m, 5 atoms in the primitive cell, 15.61 Å³ per atom, 4.20 g/cm³", "Neighbours: Rb has 12 F at 3.02 Å [RbF₁₂ cuboctahedron]. Mn has 6 F at 2.14 Å [MnF₆ octahedron]. F has 2 Mn at 2.14 Å (180° apart) and 4 Rb at 3.02 Å. The shortest Rb–Mn distance is 3.70 Å.", "Formation energy: −2.594 eV per atom, from bcc Rb (space group Im-3m), antiferromagnetic γ-Mn (space group I4/mmm, not its usual form) and F₂ molecules.", "Magnetism: antiferromagnetic, with no net moment. Spins are opposed in all of the Mn–Mn pairs at 4.27 Å and in none at 6.04 Å. The spins form alternating (111) layers, 2.5 Å apart. The pairs that F bridges at over 140° are Mn–F–Mn at 4.27 Å (180°), all opposed. The moments within atomic spheres, whose radii are about 0.4 of each atom's shortest bond and so grow with it, are Mn ±4.16 μB.", "This is the lowest state found from four collinear starts. On the structure relaxed from parallel spins, rougher runs with fewer k-points give the states these energies in meV per Mn, by the share of Mn–Mn pairs that are opposed: this order (all at 4.27 Å), −69; 2/3 at 4.27 Å, −48; 1/3 at 4.27 Å, −25; parallel, 0. With the full k-points, and relaxed only where that promised a gain, this state lies 69 meV per Mn below parallel spins. This order promised next to none, so its structure is the one to which the parallel start relaxed.", "Band gap (PBE+D3): 2.83 eV, indirect. The least direct gap is 2.97 eV. That is in the zone of the magnetic cell, which is twice as large as the crystal's primitive cell and folds its bands."]}, "run_times": {"this_calculation": ["PBE+D3 single point, 9 runs (spin-polarised): from 1 s (5 atoms, 128 k-points, light settings) to 5 s (10 atoms, 6×6×6 k-mesh) on 4 vCPUs (AMD EPYC), summing to 22 s.", "PBE+D3 relaxation (5 atoms, 108 k-points, spin-polarised, 4 steps): 4 s on 4 vCPUs (AMD EPYC).", "PBE+D3 single point with band energies, 2 runs (10 atoms, 6×6×6 k-mesh, spin-polarised): 7 s (bands at 12 k-points) and 9 s (bands at 32 k-points) on 4 vCPUs (AMD EPYC).", "s-dftd3, D3 dispersion energies at several volumes (5 atoms): 1 s on 4 vCPUs (AMD EPYC).", "Together these used 2.9 vCPU-minutes."]}}